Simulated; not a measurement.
{"material": "amorphous Sb₂₄Ge₆Se₇₀", "family": "infrared chalcogenide glasses", "design": {"base": "Se", "second": "Ge", "second_percent": 6, "third": "Sb", "third_percent": 24, "fourth": null, "fourth_percent": 0}, "nominal_atomic_percent": {"Ge": 6.0, "Sb": 24.0, "Se": 70.0}, "method": "One cell of this glass, which learned potentials quenched from the melt and DFT then relaxed. One cell's values scatter about the glass's. The melts were cooled under a load, which was chosen to bring six trial glasses near their measured densities. So fast a quench leaves more disorder than a real glass has, and the composition may really crystallise or unmix. The cells were relaxed in r²SCAN+rVV10 at one k-point, without spin, first by VASP and then more tightly by our DFT code, which moved this cell's atoms by up to 0.04 Å. The density, the neighbours, the spectrum and HSE06's levels are our DFT code's, of the cells as it left them. The moduli, the formation energy and any dielectric constant are VASP's, of the cells as VASP had left them. A cell counts as relaxed if no force is over 0.15 eV/Å. A learned potential proposes how the ions follow a strain or a field, and directions in which it slides are pinned. That can leave one cell's modulus a fifth too high. The moduli are Voigt's averages, an upper bound. Neighbours are counted within 0.4 Å of the sum of their covalent radii but not across four-membered rings, and their means are over the atoms. The mean bond length averages each kind of bond's median. The formation energy is from the elements' crystals and molecules, whose runs had their own cutoff and k-meshes, with no correction. The electrons' responses are plain r²SCAN's. The spectrum is our DFT code's, of independent electrons on a 2×2×2 mesh, with the empty bands raised by HSE06's shift. Tauc's line is fitted where α is 100,000 to 400,000 per cm. The index is at 1550 nm, from that spectrum alone. The index leaves out the defects' absorption, below the Tauc gap or under 0.25 eV in r²SCAN. From that cut up to the foot of the range of Tauc's fit, or to 0.2 eV above the cut if that is higher, ε₂ is capped by a curve of Tauc's form, (1 − cut/E)², which is scaled to meet the spectrum there, so that ε₂ falls to zero with no step. That shape is a choice. The cut, and the share of ε₂ that the cap keeps, are the whole glass's. A nearly gapless cell's index can be a fifth from the others'. In plain r²SCAN this cell's gap is 0.26 eV at Γ, but 0.01 eV on the spectrum's mesh, so a gap at Γ overstates its band gap.", "check_against_measurements": {"summary": "Against measurements on chalcogenide films and glasses, this method's mean error, and its root-mean-square error in a change, were: density 3% low and 4% (32 cases, and 1 with no value); Young's modulus 14% low and 20% (32 cases); index 7% high and 11% (18 cases); dielectric constant κ 4% high and 24% (8 cases, and 2 with no value); Tauc gap 22% low and 29% (27 cases). Over amorphous materials of all sorts, they were 1% high and 2% for 50 bond lengths, and 1% high and 13% for 53 coordination numbers. Between like materials the Tauc gap did no better than predicting no change. There were too few cases to judge dielectric constant κ. No formation energy or thermal conductivity was compared. The check didn't have the cap on the spectrum, or our DFT code's relaxation, spectra and levels, so the errors with those are untested.", "properties": {"density": {"bar": "met", "least_change_taken_as_resolved": "10%"}, "Young's modulus": {"bar": "missed, with an error in a change of 20%, against a bar of 13% and 44% for predicting no change", "least_change_taken_as_resolved": "22%"}, "refractive index": {"bar": "missed, with an error in a change of 11%, against a bar of 3.5% and 22% for predicting no change", "least_change_taken_as_resolved": "13%"}, "mean bond length": {"bar": "missed, with an error in a change of 2.7% among films, against a bar of 2% and 22% for predicting no change", "least_change_taken_as_resolved": "4%"}, "mean coordination number": {"bar": "missed, with an error in a change of 13% (15% among films), against a bar of 10% and 69% for predicting no change", "least_change_taken_as_resolved": "17%"}}, "failed": {"Tauc gap, between like materials": "an error in a change of 29%, against a bar of 9% and 24% for predicting no change"}}, "atoms_in_the_cell": {"Ge": 6, "Sb": 24, "Se": 70}, "density_g_per_cm3": 4.872, "youngs_modulus_gpa": null, "mean_coordination": 2.4, "mean_bond_length_angstrom": 2.54, "formation_energy_ev_per_atom": -0.123, "refractive_index": 2.954, "tauc_gap_ev": 1.337, "bulk_modulus_gpa": null, "shear_modulus_gpa": null, "hse06_gap_between_levels_at_gamma_ev": 0.346, "failures": ["It gave no response to a field. As VASP had left it, its gap in r²SCAN is under 0.25 eV, which is too narrow for a finite field."], "structure_from_the_learned_potential": {"cubic_cell_side_angstrom": 14.4, "positions_angstrom": {"Ge": [[13.235, 14.356, 12.503], [9.628, 4.037, 7.615], [12.392, 9.608, 4.123], [4.168, 12.464, 13.701], [6.157, 4.802, 6.996], [9.835, 11.674, 10.734]], "Sb": [[7.274, 11.543, 8.348], [2.193, 1.168, 11.672], [10.289, 14.201, 8.522], [10.309, 5.245, 13.397], [4.224, 7.315, 4.905], [2.127, 5.133, 2.647], [13.406, 7.434, 10.498], [3.757, 3.343, 8.952], [8.381, 9.54, 5.226], [7.331, 9.932, 12.887], [0.375, 12.298, 5.208], [7.636, 13.729, 5.203], [0.935, 8.834, 5.573], [9.608, 6.867, 2.626], [2.497, 13.799, 1.85], [13.638, 1.218, 3.768], [3.82, 10.879, 7.491], [6.834, 3.705, 1.956], [12.192, 2.76, 10.491], [6.724, 12.197, 1.521], [0.824, 11.508, 14.168], [4.076, 1.487, 4.555], [13.44, 4.386, 0.947], [5.127, 8.754, 10.292]], "Se": [[3.756, 11.136, 1.175], [7.387, 7.59, 3.924], [11.765, 8.591, 12.126], [10.888, 1.181, 4.112], [12.42, 11.299, 5.751], [4.29, 0.305, 0.069], [7.364, 9.729, 1.066], [11.142, 1.022, 12.165], [0.044, 1.121, 14.218], [3.154, 10.025, 4.933], [6.119, 1.328, 2.942], [11.28, 8.368, 7.456], [0.069, 9.195, 3.084], [2.175, 1.943, 2.789], [6.571, 9.197, 7.075], [4.82, 6.229, 14.129], [13.961, 5.117, 3.393], [10.435, 2.962, 2.646], [8.205, 6.248, 0.577], [12.535, 1.069, 1.214], [1.047, 8.774, 11.44], [2.126, 3.709, 10.873], [4.539, 5.809, 8.398], [3.412, 7.46, 2.436], [1.873, 6.434, 5.686], [2.063, 3.102, 6.936], [8.471, 2.249, 6.469], [10.65, 10.06, 2.541], [8.917, 9.842, 9.594], [0.059, 0.258, 10.495], [3.705, 13.338, 4.125], [5.225, 11.374, 10.064], [13.958, 13.181, 2.915], [6.478, 12.447, 13.022], [12.918, 12.091, 13.035], [12.034, 7.551, 5.367], [8.224, 5.945, 7.345], [4.48, 9.018, 12.737], [8.381, 13.591, 10.202], [14.014, 0.066, 6.321], [9.927, 7.22, 11.678], [6.486, 2.544, 7.761], [8.164, 2.312, 0.086], [9.749, 11.312, 13.019], [5.804, 13.743, 6.955], [1.614, 12.008, 8.407], [9.215, 13.28, 1.326], [9.724, 3.51, 9.918], [6.964, 2.399, 12.493], [7.233, 4.575, 11.606], [2.921, 8.777, 8.742], [0.02, 2.856, 8.048], [11.905, 6.509, 0.611], [5.126, 5.548, 11.9], [9.573, 12.552, 6.598], [11.598, 4.437, 6.316], [0.536, 8.94, 13.745], [4.556, 4.042, 0.709], [3.74, 0.266, 9.727], [12.87, 4.588, 12.138], [9.391, 4.601, 4.047], [11.815, 12.415, 9.631], [6.752, 11.376, 4.206], [2.377, 12.18, 12.158], [10.347, 12.434, 3.117], [2.13, 14.267, 7.978], [5.236, 4.688, 4.806], [13.162, 9.226, 8.556], [13.261, 4.885, 7.953], [1.342, 5.281, 0.162]]}}, "structure_relaxed_by_dft": {"cubic_cell_side_angstrom": 14.468, "positions_angstrom": {"Ge": [[13.347, 14.446, 12.715], [9.608, 3.949, 7.82], [12.506, 9.498, 4.07], [4.223, 12.69, 13.895], [6.181, 4.726, 7.144], [9.959, 11.882, 10.695]], "Sb": [[7.41, 11.502, 8.337], [2.195, 1.067, 11.742], [10.381, 14.256, 8.28], [10.459, 5.038, 13.262], [4.293, 7.27, 5.011], [2.814, 5.028, 2.329], [13.51, 7.472, 10.606], [3.695, 3.155, 8.867], [8.462, 9.497, 5.162], [7.534, 10.331, 12.863], [0.207, 12.547, 4.997], [7.531, 13.635, 5.166], [0.848, 8.615, 5.615], [9.698, 6.858, 2.454], [2.514, 14.046, 2.048], [13.549, 1.447, 4.085], [3.694, 10.878, 7.499], [6.64, 3.965, 1.967], [12.139, 2.548, 10.585], [6.713, 12.177, 1.613], [0.916, 11.472, 14.394], [4.16, 1.561, 4.757], [13.595, 4.653, 1.364], [5.309, 8.713, 10.22]], "Se": [[4.042, 11.223, 1.244], [7.559, 7.468, 3.923], [11.706, 8.55, 12.137], [10.903, 1.286, 4.372], [12.589, 11.199, 5.696], [4.239, 0.442, 0.249], [7.529, 9.841, 0.938], [11.189, 0.864, 12.391], [0.211, 1.288, 14.273], [2.938, 10.054, 5.078], [6.207, 1.602, 3.175], [11.327, 8.5, 7.475], [0.117, 9.023, 3.074], [2.152, 1.972, 3.058], [6.688, 9.203, 7.034], [4.798, 7.133, 13.743], [13.854, 4.988, 3.73], [10.183, 2.757, 2.678], [8.375, 6.338, 0.372], [12.837, 2.13, 1.081], [1.1, 8.865, 11.48], [2.263, 3.582, 10.915], [4.426, 5.636, 8.434], [3.768, 7.462, 2.476], [1.962, 6.315, 5.681], [1.829, 2.889, 6.998], [8.518, 2.243, 6.502], [10.959, 10.118, 2.334], [9.11, 9.935, 9.69], [0.027, 0.191, 10.644], [3.94, 13.495, 4.172], [5.434, 11.32, 10.112], [13.744, 13.633, 2.782], [6.493, 12.765, 13.129], [13.111, 12.18, 13.31], [11.936, 7.533, 5.378], [8.214, 5.88, 7.614], [4.482, 9.265, 12.65], [8.497, 13.724, 10.043], [13.7, 0.028, 6.387], [10.102, 6.975, 11.483], [6.454, 2.407, 7.715], [7.914, 2.518, 0.094], [9.865, 11.636, 13.016], [5.841, 13.611, 7.028], [1.411, 11.917, 8.294], [9.289, 13.414, 1.648], [9.637, 3.314, 10.113], [6.672, 2.685, 12.589], [7.018, 4.79, 11.573], [3.116, 8.661, 8.74], [14.327, 2.84, 8.281], [12.065, 6.437, 0.334], [4.891, 5.821, 11.812], [9.552, 12.48, 6.461], [11.564, 4.405, 6.516], [0.66, 8.949, 13.81], [4.479, 4.087, 0.54], [3.632, 0.078, 9.745], [12.965, 4.352, 12.169], [9.371, 4.626, 3.912], [11.918, 12.566, 9.522], [6.679, 11.243, 4.182], [2.445, 12.214, 12.378], [10.649, 12.382, 3.143], [2.025, 14.204, 8.038], [5.34, 4.764, 4.904], [13.253, 9.212, 8.63], [13.222, 4.912, 8.103], [1.313, 5.067, 0.159]]}}, "structure_as_vasp_had_left_it": {"cubic_cell_side_angstrom": 14.468, "positions_angstrom": {"Ge": [[13.342, 14.442, 12.718], [9.607, 3.943, 7.81], [12.506, 9.503, 4.07], [4.221, 12.697, 13.892], [6.18, 4.726, 7.135], [9.963, 11.882, 10.697]], "Sb": [[7.414, 11.502, 8.339], [2.194, 1.077, 11.758], [10.38, 14.256, 8.271], [10.46, 5.027, 13.252], [4.292, 7.286, 5.005], [2.803, 5.031, 2.333], [13.521, 7.46, 10.612], [3.698, 3.153, 8.865], [8.463, 9.494, 5.159], [7.534, 10.325, 12.859], [0.212, 12.547, 5.011], [7.514, 13.628, 5.16], [0.84, 8.617, 5.627], [9.713, 6.863, 2.44], [2.508, 14.051, 2.045], [13.554, 1.458, 4.093], [3.707, 10.877, 7.517], [6.642, 3.976, 1.971], [12.143, 2.535, 10.575], [6.708, 12.178, 1.613], [0.917, 11.476, 14.404], [4.158, 1.573, 4.763], [13.589, 4.652, 1.357], [5.317, 8.697, 10.225]], "Se": [[4.03, 11.227, 1.244], [7.566, 7.46, 3.912], [11.703, 8.541, 12.137], [10.902, 1.285, 4.373], [12.584, 11.203, 5.703], [4.241, 0.452, 0.246], [7.524, 9.836, 0.94], [11.182, 0.86, 12.39], [0.211, 1.279, 14.279], [2.935, 10.058, 5.09], [6.208, 1.608, 3.176], [11.328, 8.497, 7.477], [0.124, 9.034, 3.079], [2.148, 1.983, 3.06], [6.689, 9.193, 7.038], [4.798, 7.131, 13.749], [13.866, 5.001, 3.723], [10.189, 2.75, 2.671], [8.385, 6.346, 0.354], [12.835, 2.12, 1.089], [1.107, 8.868, 11.486], [2.264, 3.592, 10.916], [4.427, 5.639, 8.431], [3.756, 7.474, 2.468], [1.962, 6.316, 5.683], [1.826, 2.891, 6.995], [8.513, 2.235, 6.492], [10.964, 10.12, 2.327], [9.116, 9.93, 9.693], [0.025, 0.198, 10.645], [3.94, 13.502, 4.173], [5.436, 11.312, 10.122], [13.753, 13.637, 2.793], [6.496, 12.765, 13.132], [13.109, 12.171, 13.305], [11.938, 7.533, 5.377], [8.216, 5.878, 7.605], [4.489, 9.266, 12.655], [8.495, 13.72, 10.04], [13.697, 0.032, 6.399], [10.118, 6.958, 11.456], [6.449, 2.404, 7.708], [7.914, 2.523, 0.093], [9.867, 11.636, 13.02], [5.83, 13.6, 7.034], [1.419, 11.918, 8.314], [9.281, 13.415, 1.651], [9.635, 3.313, 10.106], [6.669, 2.686, 12.589], [7.016, 4.788, 11.568], [3.115, 8.654, 8.753], [14.323, 2.846, 8.281], [12.074, 6.445, 0.308], [4.889, 5.824, 11.814], [9.542, 12.471, 6.457], [11.565, 4.405, 6.505], [0.665, 8.948, 13.816], [4.474, 4.086, 0.542], [3.634, 0.087, 9.754], [12.974, 4.338, 12.163], [9.371, 4.624, 3.896], [11.922, 12.567, 9.519], [6.663, 11.23, 4.183], [2.439, 12.222, 12.377], [10.631, 12.381, 3.149], [2.03, 14.203, 8.047], [5.335, 4.768, 4.893], [13.252, 9.207, 8.637], [13.217, 4.916, 8.099], [1.313, 5.054, 0.151]]}}, "notes_on_the_results": {"why_null": "Values of youngs_modulus_gpa, bulk_modulus_gpa and shear_modulus_gpa that aren't known to be sound are left out."}, "run_times": ["melt and quench on a learned NEP in LAMMPS, and an anneal on PET-MAD-S 1.6, 6 runs (100 atoms): 802 to 1,980 s each on 4 vCPUs (AMD EPYC, Intel Xeon).", "r²SCAN+rVV10 relaxation in our DFT code, 6 runs (100 atoms): 118 to 245 s each on 8 vCPUs (AMD EPYC, Intel Xeon).", "r²SCAN optical spectrum and HSE06 levels in our DFT code, 6 runs (100 atoms): 123 to 364 s each on 16 vCPUs (AMD EPYC, Intel Xeon)."]}